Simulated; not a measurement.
{"formula": "Rb2Li2PdO4", "space_group": "C2/m", "property": "spin–orbit splittings at the band edges", "method": {"name": "r²SCAN with spin–orbit coupling", "program": "dft", "known_error": "In our tests on 11 semiconductors with no atom heavier than tellurium, r²SCAN's split-off energies were typically 5% under the measured ones (in Carrier and Wei, arXiv:cond-mat/0403409), while its gaps are usually too narrow, and its spin splittings have had only one test against measurement (Sakano et al., arXiv:1205.3005)."}, "notes": ["The bands, and so the gap, were made self-consistent with spin–orbit coupling, with no atom moved.", "The crystal has an inversion, which with time reversal keeps every level twofold, so no band's spins are split.", "Coordinates of k are in the reciprocal axes of the conventional cell.", "The remaining notes are on the crystal's structure and ground state.", "In our tests on compounds of Rh, Ir, Pd, Pt or Au with oxygen or a halogen, the gap in r²SCAN was typically 30 to 50% narrower than HSE06's, which may itself be too wide."], "structure": {"cell": {"a": 12.049, "b": 3.283, "c": 6.175, "beta": 108.02}, "sites": [["Rb", "4i", 0.1386, 0, 0.557], ["Li", "4i", 0.3236, 0, 1.0004], ["Pd", "2a", 0, 0, 0], ["O", "4i", 0.1809, 0, 0.1338], ["O", "4i", 0.4836, 0, 0.1957]], "relaxed_in": "r²SCAN", "starting_structure": "a calculated one from the Alexandria database"}, "values": {"r²SCAN_gap_without_the_coupling_eV": 1.11, "r²SCAN_gap_with_the_coupling_eV": 1.11, "valence_top_at": "zone-boundary point k = (1, 0, 0)", "conduction_bottom_at": "near k = (0.14, 0.5, −0.5)", "valence_spin_splitting_meV": 0, "valence_spin_splitting_coefficient_α_eV_Å": 0, "conduction_spin_splitting_meV": 0, "conduction_spin_splitting_coefficient_α_eV_Å": 0}, "ground_state": {"method": "r²SCAN", "program": "dft", "energy_above_hull_meV_per_atom": 4, "magnetic_order": "none"}, "notes_on_the_results": {"notes": ["Without the coupling, neither edge is a threefold level that lies clear of the other bands, so no split-off energy is given."]}, "run_times": {"this_property": ["r²SCAN+SOC single point with band energies (9 atoms, 80 k-points, with a search for the band edges over many further k-points): 10 s on 16 vCPUs (Intel Xeon)."]}}